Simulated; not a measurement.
{"formula": "CaY2Au6", "space_group": "P6/mmm", "property": "Mössbauer parameters", "of": {"nucleus": "197Au"}, "method": {"name": "r²SCAN", "program": "dft", "known_error": "Those of linear gold(I) were 11 to 38% too small, and those of square-planar gold(III) up to 1.9 mm/s off, most of all where the measured one is near zero."}, "notes": ["Spin–orbit coupling is left out, which can move the gradients at and beside Au. In our tests it moved some heavy elements' by next to nothing, and Bi's in Bi₂Se₃ by over half.", "The line was fitted to shifts from −1.47 to +2.45 mm/s, so one outside that range may be further off."], "values": {"sites": {"Au": {"isomer_shift_mm_per_s": null, "quadrupole_splitting_mm_per_s": 3.7, "Vzz_1e21_V_per_m2": 33.5, "asymmetry": 0.5, "Vzz_axis": "along c"}}}, "structure": {"cell": {"a": 8.114, "c": 3.461}, "sites": [["Ca", "1a", 0, 0, 0], ["Y", "2c", "1/3", "2/3", 0], ["Au", "6k", 0.3338, 0, 0.5]], "relaxed_in": "r²SCAN", "starting_structure": "a guess, made by putting other elements into a known structure and scaling its cell"}, "ground_state": {"method": "r²SCAN", "program": "dft", "energy_above_hull_meV_per_atom": 79, "magnetic_order": "none"}, "notes_on_the_results": {"notes": ["The parameters are for atoms at rest. Velocities are for the γ ray of 77.3 keV. The splitting has the sign of eQVzz, for the ground level's tabulated quadrupole moment Q of +547 mb (Stone, IAEA, INDC(NDS)-0833, 2021).", "At Au the isomer shift comes out as +4.39 mm/s.", "By Löwdin's projections in the DFT code, Au's d orbitals hold 9.70 electrons, and dxy + dx²−y² − (dxz + dyz)/2 − dz² is −0.04, with z along the axis of Vzz. These counts move charge from anions to cations, so they compare only between sites with like neighbours, and to about 0.03 electron. A positive imbalance makes Vzz more positive, but uneven p orbitals, which aren't counted, often outweigh it.", "The isomer shift is against a source in Pt, from the density at the nucleus by a straight line that is fitted to the measured shifts of 12 sites. It misses those by nearly a fifth of their range, so the shift isn't given as a value."]}, "run_times": {"this_property": ["r²SCAN single point with electric field gradients (9 atoms, 2,400 k-points): 53 s on 4 vCPUs (Intel Xeon).", "r²SCAN single point with electric field gradients on a coarser k-mesh as a check (9 atoms, 1,152 k-points): 67 s on 4 vCPUs (Intel Xeon).", "r²SCAN single point (9 atoms, 504 k-points): 29 s on 4 vCPUs (Intel Xeon).", "Together these used 9.9 vCPU-minutes."]}}